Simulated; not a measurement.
{"series": "B adatoms on free-standing monolayers", "what_changes": "the monolayer", "about": "These values are gathered from the members' own records, and the series may have further members that aren't given here. A pair of members is compared in the methods that have both. The methods disagree on it if two put it in opposite orders, each by more than any stated margin, and it's otherwise too close to tell if one is within that margin. Signs are counted likewise. A percentage is null where the mean size is within the margin. Agreement between methods doesn't show that they're right.", "quantities": [{"quantity": "barrier for hopping, in the easiest direction, in eV", "methods_and_checks": ["Plane-wave PAW in the DFT code. Sites and paths were searched on a learned potential that was corrected to each member's first method, and were converged in every semilocal one, while any hybrid's values are single points. A barrier for hopping is the highest saddle on the lowest route that was found from the adatom's lowest site to a copy of it, less that site's energy. On flat faces, mostly of metals, r²SCAN+rVV10's barriers have a median error of 26% against 87 measurements, which misses our mark of 20%. Only 9 of them weren't on metals."], "members": [{"member": "monolayer 1T-HfSe₂", "note": "Its own record lists a doubt.", "r²SCAN+rVV10": 0.482, "rev-vdW-DF2": 0.59, "PBEsol": 0.793, "HSE06": 0.461}, {"member": "monolayer 1T-HfS₂", "note": "Its own record lists a doubt.", "r²SCAN+rVV10": 0.433, "rev-vdW-DF2": 0.604, "PBEsol": 0.823, "HSE06": 0.376}, {"member": "monolayer 1T-SnS₂", "note": "Its own record lists a doubt.", "r²SCAN+rVV10": 2.174, "rev-vdW-DF2": 1.777, "PBEsol": 1.955, "HSE06": 2.299}, {"member": "monolayer 1T-ZrS₂", "note": "Its own record lists a doubt.", "r²SCAN+rVV10": 0.525, "rev-vdW-DF2": 0.654, "PBEsol": 0.873, "HSE06": 0.467}, {"member": "monolayer h-BN", "r²SCAN+rVV10": 0.298, "rev-vdW-DF2": 0.241, "PBEsol": 0.295, "HSE06": 0.322}], "agreement": {"margin": 0.02, "all methods": {"on_each_member's_sign": {"agree": 5, "disagree": 0}, "on_each_pair's_order": {"agree": 8, "disagree": 1, "too_close_to_tell": 1}}, "rev-vdW-DF2 against r²SCAN+rVV10": {"on_each_member's_sign": {"agree": 5, "disagree": 0}, "on_each_pair's_order": {"agree": 9, "disagree": 0, "too_close_to_tell": 1}, "mean_difference": -0.0092, "mean_absolute_difference_as_percent_of_the_mean_size": 22.0, "mean_absolute_difference_in_changes_between_members_as_percent_of_their_mean_size": 34.4}, "PBEsol against r²SCAN+rVV10": {"on_each_member's_sign": {"agree": 5, "disagree": 0}, "on_each_pair's_order": {"agree": 9, "disagree": 1}, "mean_difference": 0.165, "mean_absolute_difference_as_percent_of_the_mean_size": 32.5, "mean_absolute_difference_in_changes_between_members_as_percent_of_their_mean_size": 40.8}, "HSE06 against r²SCAN+rVV10": {"on_each_member's_sign": {"agree": 5, "disagree": 0}, "on_each_pair's_order": {"agree": 9, "disagree": 0, "too_close_to_tell": 1}, "mean_difference": 0.0026, "mean_absolute_difference_as_percent_of_the_mean_size": 7.3, "mean_absolute_difference_in_changes_between_members_as_percent_of_their_mean_size": 11.6}}}, {"quantity": "adsorption energy, in eV", "methods_and_checks": ["Plane-wave PAW in the DFT code. Sites and paths were searched on a learned potential that was corrected to each member's first method, and were converged in every semilocal one, while any hybrid's values are single points. An adsorption energy is from the clean slab and the free atom, and is negative where the atom binds. Against 26 measured adsorption energies of metal atoms, nearly all on metals, r²SCAN+rVV10's median error is 26% (0.53 eV; always guessing the measured median gives 15%), and it binds too strongly in 21. That misses our mark of 10%."], "members": [{"member": "monolayer 1T-HfSe₂", "note": "Its own record lists a doubt.", "r²SCAN+rVV10": -3.195, "rev-vdW-DF2": -3.538, "PBEsol": -4.378, "HSE06+D3(BJ)": -3.265}, {"member": "monolayer 1T-HfS₂", "note": "Its own record lists a doubt.", "r²SCAN+rVV10": -3.047, "rev-vdW-DF2": -3.442, "PBEsol": -4.321, "HSE06+D3(BJ)": -3.02}, {"member": "monolayer 1T-PtSe₂", "note": "Its own record lists a doubt, and the adatom is only metastable on the surface. A rearranged structure has an adsorption energy of -4.96 eV in r²SCAN+rVV10.", "r²SCAN+rVV10": -3.979, "rev-vdW-DF2": -3.942, "PBEsol": -4.358, "HSE06+D3(BJ)": -4.118}, {"member": "monolayer 1T-PtS₂", "note": "Its own record lists a doubt, and the adatom is only metastable on the surface. A rearranged structure has an adsorption energy of -5.50 eV in r²SCAN+rVV10.", "r²SCAN+rVV10": -4.208, "rev-vdW-DF2": -4.157, "PBEsol": -4.534, "HSE06+D3(BJ)": -4.339}, {"member": "monolayer 1T-SnS₂", "note": "Its own record lists a doubt.", "r²SCAN+rVV10": -5.189, "rev-vdW-DF2": -5.598, "PBEsol": -6.022, "HSE06+D3(BJ)": -5.104}, {"member": "monolayer 1T-ZrS₂", "note": "Its own record lists a doubt.", "r²SCAN+rVV10": -3.66, "rev-vdW-DF2": -4.018, "PBEsol": -4.877, "HSE06+D3(BJ)": -3.545}, {"member": "monolayer MoSe₂", "note": "Its own record lists a doubt, and the adatom is only metastable on the surface. A rearranged structure has an adsorption energy of -3.53 eV in r²SCAN+rVV10.", "r²SCAN+rVV10": -2.664, "rev-vdW-DF2": -2.586, "PBEsol": -3.069, "HSE06+D3(BJ)": -2.788}, {"member": "monolayer MoS₂", "note": "Its own record lists a doubt, and the adatom is only metastable on the surface. A rearranged structure has an adsorption energy of -3.44 eV in r²SCAN+rVV10.", "r²SCAN+rVV10": -2.795, "rev-vdW-DF2": -2.736, "PBEsol": -3.22, "HSE06+D3(BJ)": -2.867}, {"member": "monolayer MoTe₂", "note": "Its own record lists a doubt, and the adatom is only metastable on the surface. A rearranged structure has an adsorption energy of -4.83 eV in r²SCAN+rVV10.", "r²SCAN+rVV10": -2.856, "rev-vdW-DF2": -2.76, "PBEsol": -3.249, "HSE06+D3(BJ)": -2.982}, {"member": "monolayer WSe₂", "note": "Its own record lists a doubt, and the adatom is only metastable on the surface. A rearranged structure has an adsorption energy of -3.51 eV in r²SCAN+rVV10.", "r²SCAN+rVV10": -2.107, "rev-vdW-DF2": -2.127, "PBEsol": -2.604, "HSE06+D3(BJ)": -2.14}, {"member": "monolayer WS₂", "note": "Its own record lists a doubt, and the adatom is only metastable on the surface. A rearranged structure has an adsorption energy of -3.30 eV in r²SCAN+rVV10.", "r²SCAN+rVV10": -2.041, "rev-vdW-DF2": -2.041, "PBEsol": -2.607, "HSE06+D3(BJ)": -2.16}, {"member": "monolayer h-BN", "r²SCAN+rVV10": -0.657, "rev-vdW-DF2": -0.673, "PBEsol": -0.947, "HSE06+D3(BJ)": -0.616}], "agreement": {"margin": 0.02, "all methods": {"on_each_member's_sign": {"agree": 12, "disagree": 0}, "on_each_pair's_order": {"agree": 62, "disagree": 2, "too_close_to_tell": 2}}, "rev-vdW-DF2 against r²SCAN+rVV10": {"on_each_member's_sign": {"agree": 12, "disagree": 0}, "on_each_pair's_order": {"agree": 65, "disagree": 1}, "mean_difference": -0.102, "mean_absolute_difference_as_percent_of_the_mean_size": 5.1, "mean_absolute_difference_in_changes_between_members_as_percent_of_their_mean_size": 16.8}, "PBEsol against r²SCAN+rVV10": {"on_each_member's_sign": {"agree": 12, "disagree": 0}, "on_each_pair's_order": {"agree": 62, "disagree": 2, "too_close_to_tell": 2}, "mean_difference": -0.649, "mean_absolute_difference_as_percent_of_the_mean_size": 21.4, "mean_absolute_difference_in_changes_between_members_as_percent_of_their_mean_size": 30.6}, "HSE06+D3(BJ) against r²SCAN+rVV10": {"on_each_member's_sign": {"agree": 12, "disagree": 0}, "on_each_pair's_order": {"agree": 65, "disagree": 0, "too_close_to_tell": 1}, "mean_difference": -0.0455, "mean_absolute_difference_as_percent_of_the_mean_size": 3.0, "mean_absolute_difference_in_changes_between_members_as_percent_of_their_mean_size": 7.8}}}]}